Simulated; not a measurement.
{"formula": "Ti8Au2C3N3", "space_group": "P-3m1", "property": "relaxed structure and formation energy", "method": {"name": "r²SCAN", "program": "dft", "known_error": "On alloys and other crystals with few anions or none in our tests, it missed measured formation enthalpies by 0.05 eV per atom and volumes by 1.5% on average. Its competing phases and elements may have used any of our builds. Put on one zero, their energies agreed within 0.13 meV per atom in nine of ten, but about one magnetic run in fifty ended in another state."}, "notes": ["A learned potential took the relaxation's first steps, and DFT finished it. No distortion of lower symmetry was looked for, except any that an order of spins or orbitals brings, so the crystal may be unstable against one.", "The values with spin–orbit coupling rest on a further run, with no atom moved. All the others leave it out.", "The hull is built from a list of measured and predicted phases of these elements, in the same method. Most of those were relaxed by a learned potential and then loosely by DFT, which in a few left the potential's cell as it was.", "In our tests the cohesive energies of 22 transition metals missed by 0.4 eV per atom on average, and a compound carries its elements' errors in proportion.", "The states at the Fermi level are averaged over about 0.1 eV.", "A label such as Ti1 counts that element's sites, in the structure's order.", "The formation energy is relative to ω-Ti (lower in r²SCAN than its usual form), fcc Au, graphite and N₂ molecules.", "Our list of phases has no other structure of this formula, so none was compared."], "values": {"formation_energy_eV_per_atom": -1.235, "energy_above_hull_meV_per_atom": 46, "cohesive_energy_eV_per_atom": 6.33, "band_gap_eV": 0.0, "states_at_fermi_level_per_eV_per_atom": 0.22, "unenhanced_sommerfeld_coefficient_mJ_per_K2_per_mol_of_atoms": 0.51, "density_g_per_cm3": 7.59, "volume_Å3_per_atom": 11.69, "magnetic_order": "none", "formation_energy_with_spin_orbit_eV_per_atom": -1.243, "band_gap_with_spin_orbit_eV": 0.0, "states_at_fermi_level_with_spin_orbit_per_eV_per_atom": 0.22, "dimensions_of_bonding": 3, "is_polar": false, "nearest_neighbours_Å": {"Ti–C": 2.06, "Ti–N": 2.08, "Ti–Au": 2.85}, "neighbours": {"Ti1": "3 C at 2.06 Å, 3 Au at 2.85 Å and 9 Ti (3 at 3.00 and 6 at 3.04 Å)", "Ti2": "3 N at 2.08 Å, 3 Au at 2.85 Å and 9 Ti (3 at 2.90 and 6 at 3.04 Å)", "Ti3": "6 C (3 at 2.13 and 3 at 2.21 Å) and 12 Ti (3 at 2.99, 3 at 3.00 and 6 at 3.04 Å) [TiC₆ octahedron]", "Ti4": "6 N (3 at 2.13 and 3 at 2.15 Å) and 12 Ti (3 at 2.90 and 9 at 3.04 Å) [TiN₆ octahedron]", "Au": "6 Ti at 2.85 Å and 6 Au at 3.04 Å [anticuboctahedron]", "C1 and C2": "6 Ti at 2.06 to 2.21 Å", "N1": "6 Ti at 2.15 Å", "N2": "6 Ti (3 at 2.08 and 3 at 2.13 Å)"}, "lowest_mixture_of_other_formulas": [{"formula": "Ti6C3N2", "space_group": "C2/m", "share_of_atoms": 0.649, "formation_energy_eV_per_atom": -1.376, "structure_is_by_analogy": true}, {"formula": "TiAu2", "space_group": "Cmcm", "share_of_atoms": 0.188, "formation_energy_eV_per_atom": -0.489, "structure_is_from": "our own calculations"}, {"formula": "Ti6CN5", "space_group": "C2/m", "share_of_atoms": 0.125, "formation_energy_eV_per_atom": -1.805, "structure_is_from": "Alexandria"}, {"formula": "Ti6N5", "space_group": "C2/m", "share_of_atoms": 0.038, "formation_energy_eV_per_atom": -1.854, "structure_is_from": "Alexandria"}], "energy_above_that_mixture_meV_per_atom": 46}, "structure": {"cell": {"a": 3.04, "c": 23.374}, "sites": [["Ti", "2c", 0, 0, 0.1559], ["Ti", "2c", 0, 0, 0.3482], ["Ti", "2d", "1/3", "2/3", 0.0518], ["Ti", "2d", "1/3", "2/3", 0.447], ["Au", "2d", "1/3", "2/3", 0.2522], ["C", "1a", 0, 0, 0], ["C", "2d", "1/3", "2/3", 0.8906], ["N", "1b", 0, 0, 0.5], ["N", "2d", "1/3", "2/3", 0.6043]], "relaxed_in": "r²SCAN", "before_relaxation": {"source": "a calculated one from the Open Quantum Materials Database", "space_group": "P-3m1", "cell": {"a": 3.044, "c": 23.461}, "sites": [["Ti", "2c", 0, 0, 0.1554], ["Ti", "2c", 0, 0, 0.3484], ["Ti", "2d", "1/3", "2/3", 0.0517], ["Ti", "2d", "1/3", "2/3", 0.4473], ["Au", "2d", "1/3", "2/3", 0.2518], ["C", "1a", 0, 0, 0], ["C", "2d", "1/3", "2/3", 0.8912], ["N", "1b", 0, 0, 0.5], ["N", "2d", "1/3", "2/3", 0.6044]]}}, "notes_on_the_results": {"notes": ["Through its 0 to 6 C and 0 to 6 N, each Ti shares edges with 3 to 12 Ti, and corners with 6 to 9 Ti (Ti–C/N–Ti 94 to 180°). That count leaves out Au.", "No lower state came from starting with parallel or opposed spins."]}, "run_times": {"relaxation_and_ground_state": ["The learned potential PET-MAD, first guess at the structure, which DFT may not use (16 atoms): 17 s on 4 vCPUs (AMD EPYC).", "r²SCAN single point, 3 runs (16 atoms): from 10 s (288 k-points, light settings) to 17 s (64 k-points, spin-polarised) on 4 vCPUs (AMD EPYC), summing to 40 s.", "r²SCAN single point, 9 runs: from 6 s (16 atoms, 225 k-points, spin-polarised, light settings) to 34 s (32 atoms, 144 k-points, spin-polarised, light settings) on 16 vCPUs (AMD EPYC), summing to 2.0 min.", "r²SCAN relaxation (16 atoms, 288 k-points, 5 steps): 12 s on 16 vCPUs (AMD EPYC).", "r²SCAN single point with band energies (16 atoms, 338 k-points, bands at 167 k-points): 15 s on 16 vCPUs (AMD EPYC).", "r²SCAN single point with density of states (16 atoms, 144 k-points, 1,152-point k-mesh for the density of states): 8 s on 16 vCPUs (Intel Xeon).", "r²SCAN+SOC single point with density of states (16 atoms, 144 k-points, 1,152-point k-mesh for the density of states): 28 s on 16 vCPUs (AMD EPYC).", "Together these used 52 vCPU-minutes."]}}